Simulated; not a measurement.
{"formula": "AgMn3I8", "space_group": "C2/m", "property": "orbital make-up of the electronic states", "method": {"name": "r²SCAN+U+rVV10 (U = 1.7 eV on Mn), with Löwdin's projections of the states", "program": "our DFT code", "known_error": "In our tests on eleven compounds of Cr to Ni, VASP's U, which acts on other orbitals than our DFT code's, gave the d states 1 to 9 points more of the valence edge, in one made the lowest empty state another band's, and moved the d states' centre up by up to 0.4 eV and the anion's p down by up to 0.6 in the five where those were compared, while another choice of orbitals often changes a share by 10 to 60% of itself."}, "notes": ["Our DFT code projects the states on free atoms' orbitals, made orthogonal by Löwdin's method, and our own script averages over energy, so counts and shares are approximate.", "A shell's centre is the mean energy of the middle 80% of its filled states, over all its element's atoms, and its marks are the means around their 10% and 90% points. Its count includes its share of the bonds, so a formally empty shell has one too.", "Energies are from the Fermi level, and states are counted down to −12 eV, or −17 for I 5p. A shell may have gaps between its marks, so its centre is a mean and needn't be a level. Weight in a distant band can pull a mark far out, and the centre too.", "The U lowers the filled states of the shell that it acts on and raises the empty ones, so these figures depend on its size.", "Densities of states are of both spins, and are converged to about 5%, except beside narrow peaks and in dips. Those at the Fermi level are averaged over about 0.1 eV, so beside a steep edge they take in its tail.", "The rest of the states lies in shells that aren't named, such as most elements' outer s, or in no orbital, as between the atoms. Most metals' empty p shells aren't projected on, so their neighbours' counts and shares take in part of that weight.", "These states are calculated without spin–orbit coupling, which would split I 5p.", "The remaining notes are on the crystal's structure and ground state.", "r²SCAN+U+rVV10 can choose the wrong magnetic order, or give one to a crystal that really has none."], "caution": "The crystal's structure or ground state is in some doubt; see the notes after the results.", "structure": {"cell": {"a": 14.311, "b": 8.279, "c": 8.319, "beta": 125.17}, "sites": [["Ag", "2a", 0, 0, 0], ["Mn", "2b", 0, 0.5, 0], ["Mn", "4e", 0.25, 0.25, 0], ["I", "4i", 0.2508, 0, 0.2456], ["I", "4i", 0.2504, 0, 0.7526], ["I", "8j", 0.0025, 0.2549, 0.7534]], "relaxed_in": "r²SCAN+U+rVV10 (U = 1.7 eV on Mn)", "starting_structure": "a calculated one from the Alexandria database"}, "values": {"filled_shells": {"Ag 4d": {"electrons_per_atom": 9.8, "centre_eV": -3.54, "lower_mark_eV": -4.2, "upper_mark_eV": -1.9}, "Mn 3d": {"electrons_per_atom": 5.2, "centre_eV": -4.05, "lower_mark_eV": -4.6, "upper_mark_eV": -2.1}, "I 5p": {"electrons_per_atom": 5.5, "centre_eV": -2.15, "lower_mark_eV": -4.1, "upper_mark_eV": -0.5}}, "states_at_the_fermi_level_per_eV_per_atom": 0.36, "mean_states_per_eV_per_atom_in_ranges_from_the_fermi_level": {"−1.5 to 0 eV": 0.89, "−0.3 to 0 eV": 0.73, "0 to 0.3 eV": 0.28, "0 to 1.5 eV": 0.055}, "shares_at_the_fermi_level_percent": {"I 5p": 83, "Ag 4d": 14, "Mn 3d": 2, "the rest": 1}, "states_at_the_fermi_level_per_eV_per_atom_of_its_element": {"Ag 4d": 0.61, "Mn 3d": 0.034, "I 5p": 0.45}}, "ground_state": {"method": "r²SCAN+U+rVV10", "program": "our DFT code", "energy_above_hull_meV_per_atom": 19, "magnetic_order": "ferromagnetic", "kind_of_order_is_decided_in_this_method": false}, "notes_on_the_results": {"notes": ["Within 1.5 eV of the Fermi level the density of states, per eV and atom and averaged over about 0.1 eV, is highest (1.27) at the lower end of that range. Within 1.5 eV of the Fermi level it is lowest (0.000) at the upper end of that range.", "The remaining notes are on the crystal's structure and ground state.", "The crystal's structure is within 0.1 Å of space group R-3m.", "The magnetic order is undecided, since the lowest states are too close to rank with confidence.", "The electrons with a U may settle in several states, and this is the lowest that a search found in this cell.", "The ground state's Fermi level lies about 0.3 eV below a gap of about 2.5 eV, with 1 hole between them for every 12 atoms.", "The crystal comes out as a metal with its U, which suits insulators: a U favours moments, and an order of charges or orbitals that would open a gap can be missed.", "Spin–orbit coupling takes the ground state's density of states at the Fermi level from 0.36 to 0.53 per eV per atom. So large a change may come from a sharp peak, and is then unreliable."]}, "run_times": {"this_property": ["Our DFT code, r²SCAN+U+rVV10 single point with density of states (12 atoms, 6×6×6 k-mesh, 11×11×11 k-mesh for the density of states, spin-polarised): 8.2 min on 16 vCPUs (Intel Xeon)."]}}